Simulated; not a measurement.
{"material": "GaN with Zn on 12.5% of the cation sites and Zr on 12.5% of the cation sites, stress-free", "wanted": "its permittivity, stiffness and piezoelectric constants", "series": ["GaN with 6 X on cation sites and 6 Zr on cation sites, in a cell of 48 formula units, stress-free: the element X changes", "GaN with 6 Zn on cation sites and 6 X on cation sites, in a cell of 48 formula units, stress-free: the element X changes", "GaN with n Zn on cation sites and n Zr on cation sites, in a cell of 48 formula units, stress-free: the number n changes"], "method": "Plane-wave PAW DFT in our DFT code, at 0 K, in a neutral periodic cell of 48 formula units, Ga36Zn6Zr6N48, with a smooth cutoff centred at 570 eV (510 in HSE06). Structures were searched with the learned potential PET-MAD, and relaxed on the forces of r²SCAN+rVV10. The cations are in one fixed quasi-random arrangement. The cell's a and c are relaxed, and it keeps its hexagonal shape. Values in r²SCAN, PBEsol, LDA and HSE06 are each relaxed again in that functional, on its own lattice. Gaps are between the last filled and the first empty level on four k-points that include Γ, after a search for lower electronic states. Optical permittivities and Born charges are by perturbation theory, on k-points that our DFT code refines. The ions' harmonic response, the stiffness and the Berry phases are by finite differences on a shifted 2×2×2 k-mesh, and in HSE06 on those four points.", "definitions": "Permittivities are relative and at fixed strain, stiffnesses are at fixed field, and piezoelectric constants are the proper ones. All are those of one domain, with no part from moving walls, hopping defects or a change of phase. Axis 3 is c, from a cation to the anion that it bonds along c, and the tensors are averaged about it. d33f = e33/C33 and e31f = e31 − e33·C13/C33 are a clamped film's, kt² = e33²/(e33² + ε₀·ε33·C33), and the sound speed is the longitudinal one at open circuit. The effective polar frequency is that at which one vibration with all the Born charges' strength would give the ions' part of the permittivity. The shifts are means along axis 3, for a field or a strain along it, and linearity is tested only there. Coordinations are Hoppe's effective ones.", "known_errors": ["Mean errors of r²SCAN+rVV10 against measurements at room temperature, with marks that were set beforehand: undoped wurtzites' stiffness, 5% on 15 values (mark 10%); undoped wurtzites' piezoelectric constants, 17% on 6 values (mark 20%); undoped wurtzites' static permittivity, 8% on 5 values (mark 15%); d33 in wurtzite alloys other than AlScN, 57% on 4 values (mark 30%), which misses; their gain in d33, 37% on 6 changes with doping (mark 50%); wurtzites' optical permittivity, 12% on 11 values (mark 10%) and 37% on 5 changes with doping (mark 50%), which misses.", "For GaN alone, the sizes were off by these amounts: static permittivity +0 to +1% (2 values); stiffness −2 to +5% (5 values); optical permittivity +1% (1 value).", "Most alloys' measured values are films' or resonators', and laboratories differ by up to about half, so that error may not all be the method's. Strained films, GaN's piezoelectric constants and hosts other than AlN, GaN and ZnO weren't checked against measurements.", "Against denser k-meshes, in three alloys, the semilocal permittivities, stiffnesses and e33 moved by 0.2% at most, and the shears' e by under 2%.", "In 8 polar cells VASP, along our DFT code's patterns of shifts, differed on average by 12.6% in the ions' part of ε33, 1.2% in e33 and 0.3% in C33.", "In 12 nitride alloys, the standard deviation between two or three quasi-random arrangements was 0 to 8% in e33, 1 to 12% in d33f and 0 to 5% in ε33."], "phases": {"wurtzite": {"static_permittivity_33": {"r²SCAN+rVV10": 14.43, "r²SCAN": 14.5, "PBEsol": 15.54, "LDA": 15.18, "HSE06": 14.32}, "static_permittivity_11": {"r²SCAN+rVV10": 10.85, "r²SCAN": 10.93, "PBEsol": 11.53, "LDA": 11.13, "HSE06": 10.49}, "optical_permittivity_33": {"r²SCAN+rVV10": 6.16, "r²SCAN": 6.14, "PBEsol": 6.79, "LDA": 6.62, "HSE06": 5.68}, "optical_permittivity_11": {"r²SCAN+rVV10": 5.93, "r²SCAN": 5.91, "PBEsol": 6.5, "LDA": 6.35, "HSE06": 5.49}, "e33_C_per_m2": {"r²SCAN+rVV10": 1.69, "r²SCAN": 1.56, "PBEsol": 1.7, "LDA": 1.89, "HSE06": 1.58}, "e31_C_per_m2": {"r²SCAN+rVV10": -0.61, "r²SCAN": -0.57, "PBEsol": -0.61, "LDA": -0.67, "HSE06": -0.58}, "e15_C_per_m2": {"r²SCAN+rVV10": -0.29, "r²SCAN": -0.26, "PBEsol": -0.27, "LDA": -0.3, "HSE06": -0.26}, "d33_pm_per_V": {"r²SCAN+rVV10": 8.9, "r²SCAN": 8.1, "PBEsol": 9.7, "LDA": 10.4, "HSE06": 8.2}, "d31_pm_per_V": {"r²SCAN+rVV10": -3.6, "r²SCAN": -3.3, "PBEsol": -4.0, "LDA": -4.2, "HSE06": -3.3}, "d15_pm_per_V": {"r²SCAN+rVV10": -3.6, "r²SCAN": -3.2, "PBEsol": -3.6, "LDA": -3.8, "HSE06": -3.1}, "d33f_pm_per_V": {"r²SCAN+rVV10": 5.96, "r²SCAN": 5.51, "PBEsol": 6.4, "LDA": 6.74, "HSE06": 5.61}, "e31f_C_per_m2": {"r²SCAN+rVV10": -1.29, "r²SCAN": -1.18, "PBEsol": -1.32, "LDA": -1.48, "HSE06": -1.2}, "thickness_coupling_kt2_percent": {"r²SCAN+rVV10": 7.3, "r²SCAN": 6.3, "PBEsol": 7.3, "LDA": 8.6, "HSE06": 6.5}, "C33_GPa": {"r²SCAN+rVV10": 283, "r²SCAN": 282, "PBEsol": 266, "LDA": 280, "HSE06": 282}, "C11_GPa": {"r²SCAN+rVV10": 309, "r²SCAN": 306, "PBEsol": 293, "LDA": 312, "HSE06": 312}, "C12_GPa": {"r²SCAN+rVV10": 140, "r²SCAN": 135, "PBEsol": 132, "LDA": 143, "HSE06": 135}, "C13_GPa": {"r²SCAN+rVV10": 115, "r²SCAN": 111, "PBEsol": 110, "LDA": 120, "HSE06": 111}, "C44_GPa": {"r²SCAN+rVV10": 80, "r²SCAN": 81, "PBEsol": 75, "LDA": 78, "HSE06": 84}, "sound_speed_along_c_km_per_s": {"r²SCAN+rVV10": 7.13, "r²SCAN": 7.11, "PBEsol": 6.92, "LDA": 7.06, "HSE06": 7.11}, "gap_eV": {"r²SCAN+rVV10": 1.71, "r²SCAN": 1.72, "PBEsol": 1.31, "LDA": 1.47, "HSE06": 2.6}, "lattice_constants_A": {"r²SCAN+rVV10": [3.248, 5.197], "r²SCAN": [3.255, 5.211], "PBEsol": [3.251, 5.202], "LDA": [3.221, 5.154], "HSE06": [3.257, 5.203]}, "what_explains_them_in_r²SCAN+rVV10": {"c_over_a": 1.6, "mean_u": 0.3821, "least_and_most_buckling_of_a_column_A": [0.43, 0.68], "volume_per_cation_site_A3": 23.75, "density_g_per_cm3": 6.005, "by_element": {"Ga": {"coordination": 3.9, "bond_A": 1.951, "bader_charge_e": 1.65, "born_charge_11_33_e": [2.7, 2.82], "shift_against_N_pm_per_MV_per_cm": 0.29, "shift_against_N_pm_per_percent_of_strain": 0.85}, "Zr": {"coordination": 3.9, "bond_A": 2.061, "bader_charge_e": 2.3, "born_charge_11_33_e": [3.85, 4.4], "shift_against_N_pm_per_MV_per_cm": 0.68, "shift_against_N_pm_per_percent_of_strain": 3.39}, "Zn": {"coordination": 3.9, "bond_A": 2.031, "bader_charge_e": 1.11, "born_charge_11_33_e": [1.92, 2.04], "shift_against_N_pm_per_MV_per_cm": 0.38, "shift_against_N_pm_per_percent_of_strain": 1.04}, "N": {"coordination": 3.9, "bond_A": 1.972, "bader_charge_e": -1.67, "born_charge_11_33_e": [-2.75, -2.92]}}, "largest_shear_stress_that_the_held_shape_leaves_GPa": 0.4, "effective_polar_frequency_11_33_per_cm": [525, 431], "ions'_part_of_the_permittivity_33": {"linear": 8.28, "between fields of ±1 MV/cm": 8.29}, "with_the_ions_clamped": {"e33_C_per_m2": -0.91, "C33_GPa": 408}, "ions'_part_of_e33_C_per_m2": {"linear": 2.59, "between strains of ±0.5%": 2.59}}}}, "changes": {"from": "GaN, stress-free", "the wurtzite phase's static permittivity along c": {"r²SCAN+rVV10": 3.89, "r²SCAN": 3.87, "PBEsol": 4.35, "LDA": 4.48, "HSE06": 4.04, "methods_agree_on_the_sign": "yes"}, "the wurtzite phase's e33, in C/m²": {"r²SCAN+rVV10": 0.9, "r²SCAN": 0.83, "PBEsol": 0.95, "LDA": 1.08, "HSE06": 0.81, "methods_agree_on_the_sign": "yes"}, "the wurtzite phase's d33 with its plane clamped, in pm/V": {"r²SCAN+rVV10": 4.0, "r²SCAN": 3.69, "PBEsol": 4.44, "LDA": 4.76, "HSE06": 3.69, "methods_agree_on_the_sign": "yes"}, "the wurtzite phase's thickness coupling kt², in %": {"r²SCAN+rVV10": 5.7, "r²SCAN": 4.9, "PBEsol": 5.8, "LDA": 6.9, "HSE06": 4.9, "methods_agree_on_the_sign": "yes"}, "the wurtzite phase's C33, in GPa": {"r²SCAN+rVV10": -121, "r²SCAN": -117, "PBEsol": -116, "LDA": -129, "HSE06": -119, "methods_agree_on_the_sign": "yes"}}, "r²SCAN+rVV10_structure_of_the_wurtzite_phase": {"cell_A": [[9.745, 0.0, 0.0], [0.0, 11.253, 0.0], [0.0, 0.0, 10.394]], "fractional_positions": {"Ga": "0.9964 0.0047 0.9982; 0.1626 0.2477 0.0000; 0.0024 0.1621 0.2522; 0.1656 0.4093 0.2510; 0.9991 0.9995 0.5018; 0.1647 0.2444 0.5047; 0.0011 0.1675 0.7492; 0.1638 0.4121 0.7525; 0.9998 0.4977 0.9961; 0.0019 0.6720 0.2561; 0.1653 0.9259 0.2555; 0.9978 0.4997 0.5065; 0.1624 0.7585 0.5111; 0.9936 0.6646 0.7449; 0.1679 0.9262 0.7454; 0.3307 0.1653 0.2553; 0.5003 0.4051 0.2539; 0.5022 0.2421 0.5092; 0.3326 0.4946 0.9984; 0.5052 0.7572 0.9900; 0.4994 0.9294 0.2545; 0.5017 0.7595 0.5089; 0.4975 0.9189 0.7510; 0.8342 0.2436 0.9946; 0.6666 0.1583 0.2550; 0.6678 0.9971 0.5018; 0.8341 0.2447 0.5052; 0.6698 0.1621 0.7448; 0.8323 0.4145 0.7519; 0.6652 0.5024 0.9911; 0.8331 0.7544 0.9945; 0.8358 0.9241 0.2516; 0.6714 0.4985 0.5110; 0.8358 0.7539 0.5051; 0.6677 0.6686 0.7493; 0.8345 0.9188 0.7513", "Zr": "0.1604 0.7566 0.9779; 0.5005 0.2444 0.9882; 0.3293 0.6706 0.2360; 0.3337 0.4976 0.5033; 0.8365 0.4114 0.2453; 0.6698 0.6733 0.2489", "Zn": "0.3355 0.0011 0.0000; 0.3339 0.0018 0.5019; 0.3315 0.1624 0.7464; 0.5019 0.4141 0.7484; 0.3363 0.6680 0.7507; 0.6682 0.9937 0.9990", "N": "0.0003 0.0021 0.1881; 0.1627 0.2485 0.1902; 0.9984 0.1652 0.4390; 0.1555 0.4134 0.4382; 0.9976 0.0033 0.6882; 0.1587 0.2526 0.6885; 0.9990 0.1687 0.9384; 0.1645 0.4164 0.9426; 0.0095 0.5068 0.1880; 0.1549 0.7597 0.1843; 0.0002 0.6654 0.4435; 0.1576 0.9148 0.4397; 0.9980 0.4986 0.6926; 0.1581 0.7531 0.7007; 0.9861 0.6580 0.9348; 0.1590 0.9290 0.9342; 0.3312 0.0020 0.1981; 0.5028 0.2442 0.1940; 0.3330 0.1776 0.4396; 0.5137 0.4125 0.4407; 0.3342 0.9931 0.6908; 0.5080 0.2453 0.6927; 0.3220 0.1707 0.9432; 0.5001 0.4241 0.9462; 0.3343 0.4880 0.1967; 0.5016 0.7629 0.1852; 0.3315 0.6766 0.4390; 0.5082 0.9149 0.4384; 0.3245 0.4972 0.6942; 0.5062 0.7507 0.6920; 0.3402 0.6627 0.9649; 0.4996 0.9139 0.9354; 0.6687 0.9986 0.1951; 0.8334 0.2386 0.1868; 0.6697 0.1646 0.4420; 0.8344 0.4150 0.4436; 0.6696 0.9971 0.6882; 0.8350 0.2506 0.6907; 0.6787 0.1627 0.9315; 0.8322 0.4142 0.9466; 0.6590 0.4976 0.1863; 0.8444 0.7563 0.1868; 0.6686 0.6652 0.4461; 0.8348 0.9155 0.4395; 0.6749 0.5042 0.6944; 0.8330 0.7520 0.6903; 0.6693 0.6680 0.9435; 0.8425 0.9135 0.9371"}}, "run_times": ["one phase's search with PET-MAD, and its r²SCAN+rVV10 relaxations in our DFT code (96 atoms): 158 s on 4 vCPUs (AMD EPYC).", "one phase's search with PET-MAD, and its r²SCAN+rVV10 relaxations in our DFT code (96 atoms): 125 s on 8 vCPUs (AMD EPYC).", "r²SCAN+rVV10 relaxations and responses to fields and strains, for 1 phase, in our DFT code (96 atoms): 148 s on one H200.", "the phases relaxed again in r²SCAN, in our DFT code, with steps from PET-MAD (96 atoms): 52 s on 4 vCPUs (AMD EPYC).", "r²SCAN relaxations and responses to fields and strains, for 1 phase, in our DFT code (96 atoms): 90 s on one H200.", "the phases relaxed again in PBEsol, in our DFT code, with steps from PET-MAD (96 atoms): 39 s on 4 vCPUs (AMD EPYC).", "PBEsol relaxations and responses to fields and strains, for 1 phase, in our DFT code (96 atoms): 77 s on one H100.", "the phases relaxed again in LDA, in our DFT code, with steps from PET-MAD (96 atoms): 65 s on 4 vCPUs (AMD EPYC).", "LDA relaxations and responses to fields and strains, for 1 phase, in our DFT code (96 atoms): 75 s on one H200.", "HSE06 relaxations and responses to fields and strains, for 1 phase, in our DFT code (96 atoms): 221 s on one H200."]}